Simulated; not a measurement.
{"formula": "VAu8", "space_group": "I4/mmm", "property": "electric field gradients and quadrupole couplings", "method": {"name": "r²SCAN", "program": "dft", "known_error": "These runs use the DFT code's usual PAW data, as the ground state did."}, "notes": ["The gradients are for atoms at rest. Vzz is the tensor's principal value of largest size. A coupling is the size of eQVzz/h, for the isotope's tabulated quadrupole moment Q (Stone, IAEA, INDC(NDS)-0833, 2021). A site's number counts its element's sites in the structure's order.", "Spin–orbit coupling is left out, which can move the gradients at and beside Au. In our tests it moved some heavy elements' by next to nothing, and Bi's in Bi₂Se₃ by over half.", "The remaining notes are on the crystal's structure and ground state.", "r²SCAN can give a metal moments that are too large, or that the real one lacks, and can choose the wrong order."], "caution": "Some of these results are doubtful; see the notes after them.", "structure": {"cell": {"a": 8.854, "c": 3.989}, "sites": [["V", "2a", 0, 0, 0], ["Au", "8h", 0.3377, 0.3377, 0], ["Au", "8i", 0.33, 0, 0]], "relaxed_in": "r²SCAN", "starting_structure": "a calculated one, made by putting other elements into a structure from the Materials Project or the Crystallography Open Database and relaxing it with the learned potential PET-OMat"}, "values": {"sites": {"V": {"Vzz_1e21_V_per_m2": 1.33, "asymmetry": 0.01, "isotope": "51V", "quadrupole_coupling_size_MHz": 1.67, "highest_NQR_line_MHz": 0.357}, "Au1": {"Vzz_1e21_V_per_m2": -5.91, "asymmetry": 0.59, "Vzz_axis": "at right angles to c", "isotope": "197Au", "quadrupole_coupling_size_MHz": 78.1, "highest_NQR_line_MHz": 41.3}, "Au2": {"Vzz_1e21_V_per_m2": 3.56, "asymmetry": 0.29, "isotope": "197Au", "quadrupole_coupling_size_MHz": 47.1, "highest_NQR_line_MHz": 23.9}}}, "ground_state": {"method": "r²SCAN", "program": "dft", "energy_above_hull_meV_per_atom": 40, "magnetic_order": "antiferromagnetic", "kind_of_order_is_decided_in_this_method": false}, "notes_on_the_results": {"notes": ["By Löwdin's projections in the DFT code, Au1's d orbitals hold 9.74 electrons, and dxy + dx²−y² − (dxz + dyz)/2 − dz² is −0.01, with z along the axis of Vzz; Au2's d orbitals hold 9.76 electrons, and dxy + dx²−y² − (dxz + dyz)/2 − dz² is +0.02, with z along the axis of Vzz. These counts move charge from anions to cations, so they compare only between sites with like neighbours, and to about 0.03 electron. A positive imbalance makes Vzz more positive, but uneven p orbitals, which aren't counted, often outweigh it.", "The gradient at Au1 and Au2 is less sure than the known error says. Those of linear gold(I) were 11 to 38% too small, and those of square-planar gold(III) up to 1.9 mm/s off, most of all where the measured one is near zero.", "At V, a coarser mesh of k-points may change the gradient by up to a quarter, or by 0.04 × 10²¹ V/m² where it is small.", "The gradients are those of the magnetic state, whose order, uneven filling of the orbitals or slight distortion can give a site a gradient or an asymmetry that the structure's symmetry forbids. Where it makes a site's atoms differ, the largest is given. Vzz runs from −2.15 to +3.56 at Au2. An NQR line leaves out the hyperfine field of that order, which would split it.", "The remaining notes are on the crystal's structure and ground state.", "The magnetic order is undecided, since the lowest states are too close to rank with confidence."]}, "run_times": {"this_property": ["r²SCAN single point with electric field gradients (18 atoms, 700 k-points, spin-polarised): 15 min on 16 vCPUs (Intel Xeon).", "r²SCAN single point with electric field gradients on a coarser k-mesh as a check (18 atoms, 320 k-points, spin-polarised): 66 s on 16 vCPUs (Intel Xeon).", "r²SCAN single point (18 atoms, 320 k-points, spin-polarised): 2.7 min on 16 vCPUs (AMD EPYC).", "Together these used 4.9 vCPU-hours."]}}